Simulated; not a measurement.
{"formula": "ZnPtPuO6", "space_group": "P-31c", "property": "effective masses", "method": {"name": "r²SCAN without spin–orbit coupling or phonons, as the bare bands' conductivity masses, averaged over each edge's carriers at 300 K", "program": "The DFT code and BoltzTraP2 26.3.1"}, "notes": ["A carrier's mass is the harmonic mean over directions.", "The distance to the next band is the least at one k-point, among the states within 0.1 eV of the edge.", "The moments are held in their order, which a real crystal may have lost at 300 K. Another order, even of nearly the same energy, can halve or double a heavy mass.", "Values are capped at 50 mₑ. A heavier mass is only rough, and the interpolation's noise can make it far too light.", "In reality an actinide's 5f bands are much changed by spin–orbit coupling and by correlation, which are left out, so the figures for any edge that is made of them are only a rough guide.", "Coordinates of k are in the reciprocal axes of the conventional cell.", "The remaining notes are on the crystal's structure and ground state.", "A partly filled 5f shell has several states in r²SCAN, and a calculation can end in one that is up to 0.1 eV per atom above the lowest, with another gap and another ranking of the magnetic orders.", "r²SCAN puts the filled 5f levels of plutonium too high and the empty ones too low, so the real gap may be much wider than r²SCAN's, as it was by 1.5 to 2 eV in our tests of three dioxides.", "The ground state's two gaps alone don't show whether spin–orbit coupling has inverted the bands.", "With spin–orbit coupling a gap in r²SCAN is usually too narrow, unless the bands are inverted, so it needn't be nearer the real one than the gap without.", "r²SCAN can choose the wrong magnetic order, or give one to a crystal that really has none."], "caution": "Some of these results are doubtful; see the notes after them.", "values": {"electron_mass_mₑ": 41, "electron_masses_by_direction_mₑ": {"in the ab plane": 27, "along c": "over 50"}, "electron_density_of_states_mass_mₑ": 37, "effective_density_of_conduction_states_at_300_K_per_cm3": 5.7e+21, "conduction_bottom_at": "L", "distance_to_the_next_conduction_band_of_its_spin_eV": 0.0, "hole_mass_mₑ": 22, "hole_masses_by_direction_mₑ": {"in the ab plane": 16, "along c": "over 50"}, "hole_density_of_states_mass_mₑ": 22, "effective_density_of_valence_states_at_300_K_per_cm3": 2.6e+21, "valence_top_at": "A", "distance_to_the_next_valence_band_of_its_spin_eV": 0.23}, "structure": {"cell": {"a": 5.208, "c": 9.086}, "sites": [["Zn", "2b", 0, 0, 0], ["Pt", "2c", "1/3", "2/3", 0.25], ["Pu", "2d", "2/3", "1/3", 0.25], ["O", "12i", 0.0107, 0.3442, 0.1284]], "relaxed_in": "r²SCAN", "starting_structure": "a calculated one from the Alexandria database"}, "ground_state": {"method": "r²SCAN", "program": "dft", "energy_above_hull_meV_per_atom": 117, "magnetic_order": "antiferromagnetic"}, "notes_on_the_results": {"notes": ["Spin–orbit coupling, which is left out, takes much of r²SCAN's gap, so the real masses may be far from these, and even several times lighter.", "Electrons, whose edge lies at L: 27.2 mₑ in the ab plane and 3500 along c, with a harmonic mean of 40.7. Their density-of-states mass, with all bands and valleys, is 37.3 mₑ. At the edge's own wavevector, the next band of its spin lies 0.18 eV higher. Among the states within 0.1 eV of the edge, that vertical distance falls to zero.", "Holes, whose edge lies at A: 16.3 mₑ in the ab plane and 65 along c, with a harmonic mean of 21.7. Their density-of-states mass, with all bands and valleys, is 21.8 mₑ. At the edge's own wavevector, the next band of its spin lies 0.42 eV lower. Among the states within 0.1 eV of the edge, that vertical distance falls to about 0.23 eV.", "HSE06 puts the conduction bottom near k = (0.5, 0, 0.33), so the electrons' masses may differ from these.", "HSE06 puts the valence top near k = (0.33, 0.33, 0.35), so the holes' masses may differ from these.", "The gap of these bands, 0.84 eV, is well under HSE06's, 2.12, so their edges may be other states than the real ones, or have other shapes.", "The remaining notes are on the crystal's structure and ground state.", "The ground state's moments on plutonium are the spins alone, without the orbital moments that spin–orbit coupling brings. The real moments on plutonium, and their order, may be quite different, or they may vanish."], "on_the_method": {"known_error": "We have no test on magnets or on bands as narrow as its electrons' and holes', whose masses depend strongly on the functional, and whose real carriers often hop as small polarons."}}, "run_times": {"this_property": ["r²SCAN single point with band energies, 5 runs (18 atoms, 196 k-points, spin-polarised): from 42 s (bands at 2 k-points) to 2.5 min (bands at 320 k-points) on 16 vCPUs, summing to 6.2 min.", "BoltzTraP2, band interpolation and Boltzmann transport (18 atoms, 14 bands, 64 irreducible k-points): 8 s on 4 vCPUs (AMD EPYC).", "Together these used 1.7 vCPU-hours."]}}